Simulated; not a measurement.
{"formula": "Sr2PdCu3Sn4", "space_group": "P-4m2", "property": "relaxed structure and formation energy", "method": {"name": "r²SCAN", "program": "dft", "known_error": "On alloys and other crystals with few anions or none in our tests, it missed measured formation enthalpies by 0.05 eV per atom and volumes by 1.5% on average. Its competing phases and elements may have used any of our builds. Put on one zero, their energies agreed within 0.13 meV per atom in nine of ten, but about one magnetic run in fifty ended in another state."}, "notes": ["A learned potential took the relaxation's first steps, and DFT finished it. No distortion of lower symmetry was looked for, except any that an order of spins or orbitals brings, so the crystal may be unstable against one.", "The values with spin–orbit coupling rest on a further run, with no atom moved. All the others leave it out.", "The hull is built from a list of measured and predicted phases of these elements, in the same method. Most of those were relaxed by a learned potential and then loosely by DFT, which in a few left the potential's cell as it was.", "In our tests the cohesive energies of 22 transition metals missed by 0.4 eV per atom on average, and a compound carries its elements' errors in proportion.", "The states at the Fermi level are averaged over about 0.1 eV.", "A label such as Cu1 counts that element's sites, in the structure's order.", "The formation energy is relative to fcc Sr (ferromagnetic in r²SCAN, unlike the real metal; the moments lower that metal by about 8 meV per Sr atom), fcc Pd (ferromagnetic in r²SCAN, unlike the real metal; the moments lower that metal by about 10 meV per Pd atom), fcc Cu and grey Sn.", "Our list of phases has no other structure of this formula, so none was compared.", "r²SCAN puts grey tin, the reference for Sn, about 0.1 eV per atom too far below white tin, the metal (against the real difference in Mehl et al., arXiv:2010.07168). So a metal's formation energy can be about 0.1 eV too high for each Sn atom, as our fit to measured intermetallics also finds, with a wide scatter. That changes its energy above the hull only where elemental Sn is a competing phase."], "structure": {"cell": {"a": 4.573, "c": 10.736}, "sites": [["Sr", "2g", 0, 0.5, 0.2422], ["Pd", "1a", 0, 0, 0], ["Cu", "1b", 0.5, 0.5, 0], ["Cu", "2g", 0, 0.5, 0.6326], ["Sn", "1c", 0.5, 0.5, 0.5], ["Sn", "1d", 0, 0, 0.5], ["Sn", "2g", 0, 0.5, 0.8759]], "relaxed_in": "r²SCAN", "before_relaxation": {"source": "a calculated one from the Alexandria database", "space_group": "P-4m2", "cell": {"a": 4.639, "c": 10.723}, "sites": [["Sr", "2g", 0, 0.5, 0.2415], ["Pd", "1a", 0, 0, 0], ["Cu", "1b", 0.5, 0.5, 0], ["Cu", "2g", 0, 0.5, 0.6316], ["Sn", "1c", 0.5, 0.5, 0.5], ["Sn", "1d", 0, 0, 0.5], ["Sn", "2g", 0, 0.5, 0.8754]]}}, "values": {"formation_energy_eV_per_atom": -0.443, "energy_above_hull_meV_per_atom": 31, "cohesive_energy_eV_per_atom": 3.68, "band_gap_eV": 0.0, "states_at_fermi_level_per_eV_per_atom": 0.42, "unenhanced_sommerfeld_coefficient_mJ_per_K2_per_mol_of_atoms": 0.98, "density_g_per_cm3": 7.0, "volume_Å3_per_atom": 22.46, "magnetic_order": "none", "formation_energy_with_spin_orbit_eV_per_atom": -0.441, "band_gap_with_spin_orbit_eV": 0.0, "states_at_fermi_level_with_spin_orbit_per_eV_per_atom": 0.42, "dimensions_of_bonding": 3, "is_polar": false, "nearest_neighbours_Å": {"Cu–Sn": 2.61, "Pd–Sn": 2.65, "Sr–Pd": 3.46}, "neighbours": {"Sr": "2 Pd at 3.46 Å, 6 Cu (2 at 3.46 and 4 at 3.50 Å) and 8 Sn (4 at 3.47 and 4 at 3.59 Å) [1 more Sn at 3.93 Å]", "Pd": "4 Sn at 2.65 Å, 4 Cu at 3.23 Å and 4 Sr at 3.46 Å", "Cu1": "4 Sn at 2.65 Å, 4 Pd at 3.23 Å and 4 Sr at 3.46 Å", "Cu2": "5 Sn (1 at 2.61 and 4 at 2.69 Å) and 4 Sr at 3.50 Å", "Sn1 and Sn2": "4 Cu at 2.69 Å, 4 Sn at 3.23 Å and 4 Sr at 3.59 Å [distorted cuboctahedron]", "Sn3": "3 Cu (1 at 2.61 and 2 at 2.65 Å), 2 Pd at 2.65 Å and 4 Sr at 3.47 Å [1 more Sr at 3.93 Å]"}, "lowest_mixture_of_other_formulas": [{"formula": "SrCu2Sn2", "space_group": "C2/m", "share_of_atoms": 0.5, "formation_energy_eV_per_atom": -0.374, "structure_is_from": "the Materials Project"}, {"formula": "SrPdSn2", "space_group": "Cmcm", "share_of_atoms": 0.4, "formation_energy_eV_per_atom": -0.716, "structure_is_by_analogy": true}, {"formula": "Cu", "share_of_atoms": 0.1}], "energy_above_that_mixture_meV_per_atom": 31}, "notes_on_the_results": {"notes": ["No lower state came from starting with parallel spins."]}, "run_times": {"relaxation_and_ground_state": ["The learned potential PET-MAD, first guess at the structure, which DFT may not use (10 atoms): 12 s on 4 vCPUs (AMD EPYC).", "r²SCAN single point, 5 runs (10 atoms): from 13 s (144 k-points, light settings) to 31 s (384 k-points) on 4 vCPUs (AMD EPYC), summing to 1.8 min.", "r²SCAN relaxation (10 atoms, 192 k-points, 5 steps): 12 s on 16 vCPUs (AMD EPYC).", "r²SCAN single point with band energies (10 atoms, 196 k-points, bands at 121 k-points): 21 s on 16 vCPUs (AMD EPYC).", "r²SCAN single point with density of states (10 atoms, 147 k-points, 1,176-point k-mesh for the density of states): 15 s on 16 vCPUs (AMD EPYC).", "r²SCAN+SOC single point with density of states (10 atoms, 147 k-points, 1,176-point k-mesh for the density of states): 50 s on 16 vCPUs (AMD EPYC).", "Together these used 34 vCPU-minutes."]}}